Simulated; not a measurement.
{"formula": "Ba5RhAg2", "space_group": "C2/c", "property": "relaxed structure and formation energy", "method": {"name": "r²SCAN", "program": "dft", "known_error": "On alloys and other crystals with few anions or none in our tests, it missed measured formation enthalpies by 0.05 eV per atom and volumes by 1.5% on average. Its competing phases and elements may have used any of our builds. Put on one zero, their energies agreed within 0.13 meV per atom in nine of ten, but about one magnetic run in fifty ended in another state."}, "notes": ["A learned potential took the relaxation's first steps, and DFT finished it. No distortion of lower symmetry was looked for, except any that an order of spins or orbitals brings, so the crystal may be unstable against one.", "The hull is built from a list of measured and predicted phases of these elements, in the same method. Most of those were relaxed by a learned potential and then loosely by DFT, which in a few left the potential's cell as it was.", "In our tests the cohesive energies of 22 transition metals missed by 0.4 eV per atom on average, and a compound carries its elements' errors in proportion.", "The states at the Fermi level are averaged over about 0.1 eV.", "A label such as Ba1 counts that element's sites, in the structure's order.", "The formation energy is relative to bcc Ba, fcc Rh and fcc Ag.", "Our list of phases has no other structure of this formula, so none was compared."], "values": {"formation_energy_eV_per_atom": -0.199, "energy_above_hull_meV_per_atom": 46, "cohesive_energy_eV_per_atom": 2.87, "band_gap_eV": 0.0, "states_at_fermi_level_per_eV_per_atom": 0.74, "unenhanced_sommerfeld_coefficient_mJ_per_K2_per_mol_of_atoms": 1.74, "density_g_per_cm3": 5.06, "volume_Å3_per_atom": 41.21, "magnetic_order": "none", "dimensions_of_bonding": 3, "is_polar": false, "nearest_neighbours_Å": {"Ba–Rh": 3.03, "Ba–Ag": 3.34}, "neighbours": {"Ba1": "4 Ag (2 at 3.34 and 2 at 3.49 Å) and 6 Ba (2 at 4.19, 2 at 4.30 and 2 at 4.35 Å)", "Ba2": "1 Rh at 3.03 Å, 3 Ag (1 at 3.40, 1 at 3.50 and 1 at 4.21 Å) and 6 Ba at 4.24 to 4.44 Å", "Ba3": "2 Rh at 3.06 and 3.14 Å (142° apart), 3 Ag (1 at 3.54, 1 at 3.62 and 1 at 3.97 Å) and 7 Ba at 4.19 to 4.44 Å", "Rh": "6 Ba (2 at 3.03, 2 at 3.06 and 2 at 3.14 Å) [octahedron, angles 86 to 94°]", "Ag": "8 Ba at 3.34 to 4.21 Å"}, "lowest_mixture_of_other_formulas": [{"formula": "BaAg", "space_group": "Pnma", "share_of_atoms": 0.5, "formation_energy_eV_per_atom": -0.267, "structure_is_from": "the Materials Project"}, {"formula": "Ba3Rh", "space_group": "C2/m", "share_of_atoms": 0.5, "formation_energy_eV_per_atom": -0.224, "structure_is_by_analogy": true}], "energy_above_that_mixture_meV_per_atom": 46}, "structure": {"cell": {"a": 19.472, "b": 7.796, "c": 8.769, "beta": 97.79}, "sites": [["Ba", "4e", 0, 0.0831, 0.25], ["Ba", "8f", 0.1025, 0.3793, 0.9257], ["Ba", "8f", 0.2172, 0.071, 0.303], ["Rh", "4c", 0.25, 0.25, 0], ["Ag", "8f", 0.1015, 0.2025, 0.5709]], "relaxed_in": "r²SCAN", "before_relaxation": {"source": "a calculated one from the Alexandria database", "space_group": "C2/c", "cell": {"a": 19.589, "b": 7.808, "c": 8.87, "beta": 97.46}, "sites": [["Ba", "4e", 0, 0.0839, 0.25], ["Ba", "8f", 0.1011, 0.3824, 0.925], ["Ba", "8f", 0.2167, 0.0764, 0.3052], ["Rh", "4c", 0.25, 0.25, 0], ["Ag", "8f", 0.1016, 0.2002, 0.5729]]}}, "notes_on_the_results": {"notes": ["No lower state came from starting with parallel spins. The relaxation ended with a net 0.41 μB in its cell of 16 atoms, which counts as only a trace, so the final run had no spin."]}, "run_times": {"relaxation_and_ground_state": ["The learned potential PET-MAD, first guess at the structure, which DFT may not use (16 atoms): 15 s on 4 vCPUs (AMD EPYC).", "r²SCAN single point, 2 runs (16 atoms): 32 s (50 k-points, light settings) and 61 s (18 k-points, spin-polarised) on 4 vCPUs (Intel Xeon).", "r²SCAN single point, 2 runs (16 atoms, 50 k-points, spin-polarised, light settings): 14 to 26 s each on 16 vCPUs (Intel Xeon).", "r²SCAN relaxation, 2 runs (16 atoms): 39 s (162 k-points, 2 steps) and 2.6 min (75 k-points, spin-polarised, 6 steps) on 16 vCPUs (Intel Xeon).", "r²SCAN single point with band energies (16 atoms, 72 k-points, bands at 130 k-points): 60 s on 16 vCPUs (Intel Xeon).", "Together these used 87 vCPU-minutes."]}}